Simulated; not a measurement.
{"formula": "V3MnIr6", "space_group": "P2_1/m", "property": "magnetic ground state among collinear orders", "method": {"name": "r²SCAN", "program": "dft", "known_error": "On metals of V to Ni other than oxides and halides in our tests, it told rightly whether a magnet has a net moment or is an antiferromagnet in 82 of 96, made strong magnets' net moments 14% too large on average, and gave moments to 13 of 22 that have no magnetic order. Its competing phases and elements may have used any of our builds. Put on one zero, their energies agreed within 0.13 meV per atom in nine of ten, but about one magnetic run in fifty ended in another state."}, "notes": ["The moments are spins alone, and a site's is that within a sphere whose radius is about 0.4 of its atom's shortest bond.", "A label such as V1 counts that element's sites, in the structure's order.", "The values with spin–orbit coupling rest on a further run, with no atom moved and the spins started along c. All the others leave it out.", "Plain r²SCAN's moments in the antiferromagnetic metals that we tested were about right where the measured ones are large, but 1 to 2 μB too high where those are about 2 μB or less. Plain r²SCAN also gives moments, small or large, to many metals that have no magnetic order."], "caution": "Some of these results are doubtful; see the notes after them.", "structure": {"cell": {"a": 7.211, "b": 4.314, "c": 9.443, "beta": 110.48}, "sites": [["V", "2e", 0.0928, 0.25, 0.2271], ["V", "2e", 0.3008, 0.25, 0.0274], ["V", "2e", 0.6823, 0.25, 0.6318], ["Mn", "2e", 0.8953, 0.25, 0.4325], ["Ir", "2e", 0.0889, 0.25, 0.728], ["Ir", "2e", 0.2926, 0.25, 0.5264], ["Ir", "2e", 0.4966, 0.25, 0.8323], ["Ir", "2e", 0.4956, 0.25, 0.3282], ["Ir", "2e", 0.7014, 0.25, 0.1325], ["Ir", "2e", 0.8902, 0.25, 0.929]], "relaxed_in": "r²SCAN", "starting_structure": "a calculated one from the Alexandria database"}, "values": {"magnetic_order": "antiferromagnetic", "kind_of_order_is_decided_in_this_method": true, "net_moment_μB_per_formula_unit": 0.0, "site_moments_μB": {"V1": [0.71, -0.71], "V2": [0.26, -0.26], "V3": [0.81, -0.81], "Mn": [3.42, -3.42], "Ir1": [0.11, -0.11], "Ir3": [0.09, -0.09], "Ir4": [0.07, -0.07], "Ir6": [0.06, -0.06]}, "with_spin_orbit": {"sizes_of_spin_moments_μB": {"V": {"from": 0.26, "to": 0.81}, "Mn": 3.41}}, "without_it_on_the_same_k_points": {"sizes_of_spin_moments_μB": {"V": {"from": 0.27, "to": 0.81}, "Mn": 3.42}}, "list_of_orders": [{"order": "the ground state's order (spins opposed in all of the Mn–Mn pairs at 2.71 Å, none at 6.59 Å and none at 8.42 Å)", "energy_meV_per_magnetic_atom": -62}, {"order": "spins opposed in all of the Mn–Mn pairs at 2.71 Å, none at 6.59 Å and all at 8.42 Å", "energy_meV_per_magnetic_atom": -60}, {"order": "spins opposed in all of the Mn–Mn pairs at 2.71 Å, all at 6.59 Å and all at 8.42 Å", "energy_meV_per_magnetic_atom": -56}, {"order": "spins opposed in all of the Mn–Mn pairs at 2.71 Å, all at 6.59 Å and none at 8.42 Å", "energy_meV_per_magnetic_atom": -53}, {"order": "parallel spins", "energy_meV_per_magnetic_atom": 0}]}, "ground_state": {"method": "r²SCAN", "program": "dft", "energy_above_hull_meV_per_atom": 46}, "notes_on_the_results": {"notes": ["By their coarse meshes of k-points, the list's energies can be several meV off.", "Spins are opposed in all of the Mn–Mn pairs at 2.69 Å and in none of the V1–V3 pairs at 2.75 Å.", "This is the lowest state found from 11 collinear starts. The list's distances and energies, per magnetic atom, are from rougher runs with fewer k-points, on the structure relaxed from parallel spins. With the two compared states relaxed and with the full k-points, this state lies 31 meV per magnetic atom below the state whose large Mn spins are parallel. The list leaves out further states, from −28 up. The atoms that count as magnetic here are 2/3 of the V and all of the Mn."]}}